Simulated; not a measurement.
{"formula": "BiSBr", "space_group": "Pnma", "property": "an insulator's quasiparticle gap, as photoemission measures it", "method": {"name": "G₀W₀, starting from the crystal as relaxed in r²SCAN+rVV10", "program": "dft", "settings": {"start": "r²SCAN"}, "as_run": ["G₀W₀ from r²SCAN, by the DFT code, on the structure that r²SCAN+rVV10 relaxed in the DFT code, with the screening's full dependence on frequency and without spin–orbit coupling or phonons."], "by_quantity": ["band gap, least direct gap: G₀W₀ from r²SCAN"], "in_general": "One step of many-body perturbation theory corrects a starting functional's band edges for screened exchange and correlation. Excitons, phonons and spin–orbit coupling, which usually lower absorption edges, are left out. Started from r²SCAN it averaged 0.1 eV above 24 simple solids' measured gaps, and started from HSE06 0.3, scattering by 0.2. From r²SCAN, shallow filled d levels left gaps too narrow, by 1.4 eV in CuCl and 0.5 in ZnO, probably partly because our basis is incomplete. The DFT code calculates the quasiparticle levels. Our own scripts extrapolate them in plane waves and k-points, interpolate the corrections onto the crystal's denser bands, and for heavy atoms may estimate spin–orbit coupling from its effect in r²SCAN."}, "notes": ["G₀W₀ from r²SCAN, by the DFT code, on the structure that r²SCAN+rVV10 relaxed in the DFT code, with the screening's full dependence on frequency and without spin–orbit coupling or phonons."], "caution": "Some of these results are doubtful; see the notes after them.", "structure": {"cell": {"a": 8.23, "b": 4.06, "c": 9.821}, "sites": [["Bi", "4c", 0.1366, 0.25, 0.132], ["S", "4c", 0.3344, 0.25, 0.4483], ["Br", "4c", 0.0106, 0.25, 0.6742]], "relaxed_in": "r²SCAN+rVV10", "starting_structure": "a calculated one from the Materials Project"}, "values": {"band_gap_by_G₀W₀_from_r²SCAN_in_eV": 2.88, "least_direct_gap_by_G₀W₀_from_r²SCAN_in_eV": 3.02, "excess_of_the_least_direct_gap_over_the_band_gap_by_G₀W₀_from_r²SCAN_in_eV": 0.14}, "notes_on_the_results": {"notes": ["Band gap by G₀W₀: 2.88 eV, indirect, from a point near k = (0, 0.19, 0) to a point near k = (0.25, 0, 0.33). The least direct gap is 3.02 eV, at a point near k = (0.2, 0, 0.31). Here k is in the reciprocal axes of the conventional cell.", "In r²SCAN without rVV10, G₀W₀'s two edge states lie 2.30 eV apart. With bare exact exchange in place of r²SCAN's exchange and correlation they would lie 7.8 eV apart, so screening takes back 4.9 eV. The quasiparticles' weights Z are 0.76 at the top and 0.80 at the bottom.", "Convergence: 20 k-points, with the screening and the empty bands cut off at 100 eV, give an unconverged 2.77 eV. Extrapolating the mesh, from 8 and 20 points, changes that by −0.01 eV. Extrapolating the basis, by runs with harder PAW files and cutoffs of up to 260 eV on a coarser mesh, and by a remainder that is fitted to higher cutoffs in small cells, changes it by +0.12 eV. An edge lies between the mesh's points, where the correction is interpolated. The numerical error is about ±0.06 eV, mostly from the basis.", "Spin–orbit coupling narrows r²SCAN's gap by 0.62 eV, and with its effect on each edge G₀W₀ would give about 2.26 eV."], "on_the_method": {"caveats": ["An edge lies between the mesh's points, where the correction is interpolated. The numerical error is about ±0.06 eV, mostly from the basis."], "uncertainty_of_the_calculation": {"band gap": "0.06 eV"}}}, "run_times": {"this_calculation": ["G₀W₀@r²SCAN quasiparticle energies with their ground state, 4 runs (12 atoms): from 88 s (2 k-points, 801 bands, 100 eV screening cutoff) to 4.8 min (2 k-points, 1,671 bands, 165 eV screening cutoff) on 4 vCPUs, summing to 13 min.", "G₀W₀@r²SCAN quasiparticle energies with their ground state, 2 runs (12 atoms): 3.9 min (20 k-points, 801 bands, 100 eV screening cutoff) and 7.2 min (2 k-points, 3,216 bands, 260 eV screening cutoff) on 16 vCPUs (AMD EPYC).", "r²SCAN+rVV10 single point with band energies, 2 runs (12 atoms, 36 k-points): 15 s (bands at 8 k-points) and 15 s (bands at 3 k-points) on 4 vCPUs (Intel Xeon).", "r²SCAN single point, 2 runs (12 atoms): 8 s (36 k-points) and 16 s (126 k-points) on 4 vCPUs (Intel Xeon).", "r²SCAN single point with band energies (12 atoms, 36 k-points, bands at 69 k-points): 6 s on 16 vCPUs (AMD EPYC).", "r²SCAN single point with band energies, 3 runs (12 atoms, 36 k-points): from 10 s (bands at 3 k-points) to 23 s (bands at 34 k-points) on 4 vCPUs (Intel Xeon), summing to 44 s.", "r²SCAN+SOC single point with band energies (12 atoms, 36 k-points, with a search for the band edges over many further k-points): 3.6 min on 16 vCPUs (AMD EPYC).", "Together these used 5.0 vCPU-hours."]}}